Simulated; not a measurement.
{"formula": "Sr4Sn3VO12", "space_group": "Fmmm", "property": "orbital make-up of the electronic states", "method": {"name": "r²SCAN+U (U = 1 eV on V), with Löwdin's projections of the states", "program": "our DFT code", "known_error": "In our tests on eleven compounds of Cr to Ni, VASP's U, which acts on other orbitals than our DFT code's, gave the d states 1 to 9 points more of the valence edge, in one made the lowest empty state another band's, and moved the d states' centre up by up to 0.4 eV and the anion's p down by up to 0.6 in the five where those were compared, while another choice of orbitals often changes a share by 10 to 60% of itself."}, "notes": ["Our DFT code projects the states on free atoms' orbitals, made orthogonal by Löwdin's method, and our own script averages over energy, so counts and shares are approximate.", "A shell's centre is the mean energy of the middle 80% of its filled states, over all its element's atoms, and its marks are the means around their 10% and 90% points. Its count includes its share of the bonds, so a formally empty shell has one too.", "What a shell has below the lowest energy that is counted, as in the 2s bands of N, O and F, is left out, so its count can be short.", "Energies are from the valence-band top, and states are counted down to −12 eV, or −17 for Sn 5s. A shell may have gaps between its marks, so its centre is a mean and needn't be a level. Weight in a distant band can pull a mark far out, and the centre too.", "The U lowers the filled states of the shell that it acts on and raises the empty ones, so these figures depend on its size.", "The shares of the highest filled and the lowest empty state are means over any states that are degenerate with them. Those within 0.3 eV can differ, since a flatter band nearby can outweigh that state.", "The rest of the states lies in shells that aren't named, such as most elements' outer s, or in no orbital, as between the atoms. Most metals' empty p shells aren't projected on, so their neighbours' counts and shares take in part of that weight.", "The empty d shell of Sr is projected on for the shares, and not for the counts.", "The d shell of Sr is wide enough to take in part of the neighbours' states, so its weight in the filled states can be too high.", "These states are calculated without spin–orbit coupling, which would split Sn 5p.", "The remaining notes are on the crystal's structure and ground state.", "r²SCAN+U can choose the wrong magnetic order, or give one to a crystal that really has none.", "A U can give moments to a compound with one d electron that really has none, as it does the metal SrVO₃, and VO₂, whose ions really pair.", "With a U, an order of the d orbitals can distort a crystal far more than it really does."], "caution": "The crystal's structure or ground state is in some doubt; see the notes after the results.", "structure": {"cell": {"a": 8.051, "b": 11.305, "c": 11.353}, "sites": [["Sr", "8d", 0.25, 0, 0.25], ["Sr", "8e", 0.25, 0.25, 0], ["Sn", "4a", 0, 0, 0], ["Sn", "8c", 0, 0.25, 0.25], ["V", "4b", 0, 0, 0.5], ["O", "8f", 0.25, 0.25, 0.25], ["O", "8g", 0.2548, 0, 0], ["O", "16m", 0, 0.1199, 0.3782], ["O", "16m", 0, 0.1257, 0.125]], "relaxed_in": "r²SCAN+U (U = 1 eV on V)", "starting_structure": "a calculated one from the Alexandria database"}, "values": {"filled_shells": {"Sn 5s": {"electrons_per_atom": 0.5, "centre_eV": -8.29, "lower_mark_eV": -9.4, "upper_mark_eV": -5.9}, "Sn 5p": {"electrons_per_atom": 0.9, "centre_eV": -5.51, "lower_mark_eV": -7.3, "upper_mark_eV": -3.4}, "V 3d": {"electrons_per_atom": 2.9, "centre_eV": -3.65, "lower_mark_eV": -5.7, "upper_mark_eV": -0.1}, "O 2p": {"electrons_per_atom": 5.2, "centre_eV": -3.42, "lower_mark_eV": -6.1, "upper_mark_eV": -1.9}}, "shares_within_0.3_eV_of_the_valence_band_top_percent": {"V 3d": 63, "O 2p": 31, "Sr 4d": 3, "Sn 5p": 1, "the rest": 2}, "shares_within_0.3_eV_of_the_conduction_band_bottom_percent": {"V 3d": 76, "O 2p": 18, "Sr 4d": 2, "Sn 5p": 1, "the rest": 2}, "shares_of_the_highest_filled_state_percent": {"V 3d": 60, "O 2p": 38, "the rest": 3}, "shares_of_the_lowest_empty_state_percent": {"V 3d": 76, "O 2p": 14, "Sn 5p": 3, "Sr 4d": 3, "Sn 5s": 1, "the rest": 4}, "other_spins_edge_below_the_valence_band_top_eV": 1.29, "other_spins_edge_above_the_conduction_band_bottom_eV": 0.76, "top_and_bottom_have_opposite_spins": false}, "ground_state": {"method": "r²SCAN+U", "program": "our DFT code", "energy_above_hull_meV_per_atom": 54, "magnetic_order": "ferromagnetic", "kind_of_order_is_decided_in_this_method": false}, "notes_on_the_results": {"notes": ["The remaining notes are on the crystal's structure and ground state.", "The crystal's structure is within 0.1 Å of space group Im-3m.", "The crystal's relaxation began in space group Im-3m with 20 atoms in the primitive cell, and didn't keep that symmetry.", "The magnetic order is undecided, since the lowest states are too close to rank with confidence.", "The gap depends on the order: in r²SCAN+U and on the same k-points, another state, with opposed spins and no net moment, has a gap that is 0.15 eV wider.", "The electrons with a U may settle in several states, and this is the lowest that a search found in this cell."]}, "run_times": {"this_property": ["Our DFT code, r²SCAN+U single point with density of states, 2 runs (20 atoms, 5×5×5 k-mesh, 10×10×10 k-mesh for the density of states, spin-polarised): 84 s to 1.8 min each on 16 vCPUs (AMD EPYC).", "Of these, the runs added for the analysis of the shells (methods run: r²SCAN+U) used 22 vCPU-minutes.", "Of these, the runs added for the analysis of the band edges (methods run: r²SCAN+U) used 28 vCPU-minutes.", "A calculation may also rest on runs that weren't added for it."]}}